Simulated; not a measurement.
{"formula": "CsScVI6", "space_group": "P312", "property": "effective masses", "method": {"name": "r²SCAN+U+rVV10 without spin–orbit coupling or phonons, as the bare bands' conductivity masses, averaged over each edge's carriers at 300 K", "program": "The DFT code and BoltzTraP2 26.3.1"}, "notes": ["A carrier's mass is the harmonic mean over directions.", "The distance to the next band is the least at one k-point, among the states within 0.1 eV of the edge.", "A density-of-states mass is that of one band with both spins which would hold as many carriers.", "Spin–orbit coupling on its heavy atoms can change the masses markedly.", "The moments are held in their order, which a real crystal may have lost at 300 K. Another order, even of nearly the same energy, can halve or double a heavy mass.", "These masses can depend strongly on the U, and with the same U two codes differed by a quarter in one of our tests. Real carriers in such a crystal may hop as small polarons, which are left out.", "Coordinates of k are in the reciprocal axes of the conventional cell.", "The remaining notes are on the crystal's structure and ground state.", "In our tests on five chlorides and bromides, the gap in r²SCAN with a U was up to 1.5 eV too narrow.", "r²SCAN+U+rVV10 can choose the wrong magnetic order, or give one to a crystal that really has none."], "caution": "Some of these results are doubtful; see the notes after them.", "structure": {"cell": {"a": 7.33, "c": 8.716}, "sites": [["Cs", "1a", 0, 0, 0], ["Sc", "1d", "1/3", "2/3", 0.5], ["V", "1f", "2/3", "1/3", 0.5], ["I", "6l", 0.3605, 0.0022, 0.6891]], "relaxed_in": "r²SCAN+U+rVV10 (U = 1 eV on V)", "starting_structure": "a calculated one from the Alexandria database"}, "values": {"electron_mass_mₑ": 10, "electron_masses_by_direction_mₑ": {"in the ab plane": 7.9, "along c": 22}, "electron_density_of_states_mass_mₑ": 4.9, "effective_density_of_conduction_states_at_300_K_per_cm3": 2.7e+20, "conduction_bottom_at": "Γ", "distance_to_the_next_conduction_band_of_its_spin_eV": 0.02, "distance_to_the_conduction_bottom_of_the_other_spin_eV": 0.05, "hole_mass_mₑ": 23, "hole_masses_by_direction_mₑ": {"in the ab plane": 23, "along c": 22}, "hole_density_of_states_mass_mₑ": 9.3, "effective_density_of_valence_states_at_300_K_per_cm3": 7.1e+20, "valence_top_at": "near k = (0.65, −0.3, 0.02)", "distance_to_the_next_valence_band_of_its_spin_eV": 0.0, "distance_to_the_valence_top_of_the_other_spin_eV": 0.69}, "ground_state": {"method": "r²SCAN+U+rVV10", "program": "dft", "energy_above_hull_meV_per_atom": 65, "magnetic_order": "ferromagnetic", "kind_of_order_is_decided_in_this_method": false}, "notes_on_the_results": {"notes": ["The remaining notes are on the crystal's structure and ground state.", "The magnetic order is undecided, since the lowest states are too close to rank with confidence. The spins lie 7.3 Å or more apart and hardly couple, so they would be paramagnetic at all but the lowest temperatures."], "on_the_method": {"known_error": "We have no test on magnets or on bands as narrow as its electrons' and holes', whose masses depend strongly on the functional and the U, and whose real carriers often hop as small polarons."}}, "run_times": {"this_property": ["r²SCAN+U+rVV10 single point with band energies, 5 runs (9 atoms, 150 k-points, spin-polarised): from 20 s (bands at 1 k-point) to 1.8 min (bands at 320 k-points) on 16 vCPUs, summing to 5.0 min.", "BoltzTraP2, band interpolation and Boltzmann transport (9 atoms, 9 bands, 118 irreducible k-points): 3 s on 4 vCPUs (AMD EPYC).", "Together these used 80 vCPU-minutes."]}}